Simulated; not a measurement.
{"case": "Sc in place of Mo at the interface of MoSi₂(110) on Si(001)", "method": "The results below are calculated by density functional theory, and not measured. Each follows the name of its functional. The learned potential PET-MAD relaxed 212 starting structures. From its lowest and undistorted sites, r²SCAN in our DFT code (PAW, 500 eV, Gaussian smearing of 0.1 eV) relaxed 15 to 0.02 eV/Å on a shifted 3×2 k-mesh, and gave the listed sites' values on 6×4. The slab has a dipole correction. Its two ends are held, at the distance that PET-MAD's relaxation or else the clean cell gave, unless r²SCAN's stress across it was over 0.3 GPa and so reset that. HSE06, also in our DFT code, ran on the whole cell at r²SCAN's structures. Its value is its difference from r²SCAN on 3×2, added to r²SCAN's. Taking that on 2×1 instead moves the energies and shifts that are given by up to 0.10 eV. For 2 of HSE06's sites our DFT code warned that a state with a gap or unpaired electrons might lie lower, which wasn't pursued. Band edges are the bulk crystal's in the same functional, placed in the cell by the potential at its atoms. For the lower density, only each region's lowest site, and any undistorted rival of a distorted one, were relaxed again by r²SCAN in a wider cell, with spin where they had it and values on 2×3. The meshes leave a change of under about 0.03 eV between the densities unresolved. A site has spin only where a moment is given. Nothing has spin–orbit coupling.", "check_against_measurements": "This method failed its check against measurements: r²SCAN missed 14 segregation and partition energies at silicides and germanides by 0.46 eV (root mean square), against 0.28 eV for guessing zero, though nearly all of those rest on one study each and about half weren't at equilibrium. Its shifts at the lowest site missed 22 measured changes in the effective barrier, mostly at unknown densities of dopant, by 0.26 eV, against 0.29 eV for guessing no change, and had the right sign for only 11 of the 15 that were 0.1 eV or more. No measurement tested the segregation energy from the semiconductor's interior, which site is lowest, the barriers themselves, or any value in HSE06 or at the lower density.", "numerical_checks": "In 24 cases at contacts, r²SCAN single points in VASP came within 0.08 eV of our DFT code's for one segregation energy each and any shift, and a finer k-mesh moved those by up to 0.04 eV. A longer search found no lower site for that energy but for a form of Se in Si that only a dense sheet can take. A slab thinner by a fifth moved four dopants' energies at one contact by up to 0.07 eV from the semiconductor's interior and 0.13 eV from the metal's.", "limits": "This is one ordered interface at 0 K, with one dopant atom in each cell. It has no steps, dislocations, vacancies, clusters or second phases, which can dominate a real sample, and nothing tests whether so much of the dopant would dissolve.", "interface": "Calculated figures here are r²SCAN's, unless another method is named. MoSi₂ (C11b, space group I4/mmm, with a = 3.20 and c = 7.82 Å before straining) is laid with its (110) face on Si(001), and its [1 −1 1] direction along the semiconductor's [1 1 0]. The semiconductor has r²SCAN's own lattice, and the contact is strained to fit it, by +2.3% along that direction and −1.8% across it. This orientation was picked because it fits a small cell, and needn't be the one in which a real film grows. The Si ends in a plane of 6 Si, with 2 bonds between those atoms. The next plane has 2 Si, and the one over it 10 Si and 5 Mo. At the interface, 2 Si lie off the contact's own sites, and are counted with it. The bonds from the semiconductor to the contact, up to 1.2 times the sum of the covalent radii, are 8 Si–Si of 2.41 to 2.62 Å and 6 Si–Mo of 2.50 to 2.71 Å. The slab has 29 Å of the semiconductor under 15 Å of the contact. The contact's far face is held on the strained crystal's sites, and is bare. Hydrogen closes every bond of the semiconductor's far face. The learned potential PET-MAD searched over where each crystal ends and how the two lie, with single atoms of Mo and Si added or removed, and r²SCAN relaxed 10 of its lowest structures. The lowest of those was taken. Short anneals with that potential then found no lower arrangement of the same atoms, and in r²SCAN another is only 0.15 eV higher. The search may have missed a lower structure, and kept only abrupt ones, so any mixing or further reaction of the two crystals is left out. The structure wasn't compared with a measured one.", "definitions": "The segregation energy is that of the cell with Sc on the lowest site found at the interface, less that with it on the lowest found in one side's interior, both in place of Mo. It is negative where the dopant prefers the interface, which reaches from about 3.7 Å under the boundary to 3.2 Å over it. The boundary is the height at which Si, below, meets MoSi₂. The energies in sites count from that lowest site at the interface. Every cell is neutral and has one dopant, so in an interior too the dopants form a sheet. Its carriers can pass to the other side, 1 to 2 nm away, so that reference isn't a bulk crystal's at a set Fermi level. The shift is the doped cell's barrier for electrons less the clean cell's, from the electrostatic potential at the deep atoms of each side, so that it includes any band bending in the first 1 to 2 nm. The barrier for holes changes by as much the other way. A barrier lies between the Fermi level and a band edge of bulk Si, and is negative where the Fermi level is in that band. Sc was also tried in place of Si or as an interstitial, with DFT only where the potential put that near the lowest. Sites that replace different atoms are compared at the chemical potentials that the crystals Si and MoSi₂ set.", "warnings": ["Some of these results are doubtful; see the notes after them."], "dopant_density_in_1e14_per_cm2": 1.12, "segregation_energy_eV": {"from the interior of MoSi₂": {"r2SCAN": -1.05, "HSE06": -1.28}}, "electron_barrier_shift_eV": {"r2SCAN": -0.12, "HSE06": -0.17}, "lowest_site_at_the_interface": {"relaxed_in": "r2SCAN", "place": "the second atomic layer of MoSi₂", "sort": "in place of Mo", "height_over_the_boundary_A": 1.7, "neighbours": "10 Si at 2.61 to 2.86 Å and 2 Mo at 3.38 to 3.45 Å", "replaces_atom": 182}, "barriers_eV": {"r2SCAN": {"clean": {"for electrons": 0.61, "for holes": 0.17}, "doped": {"for electrons": 0.49, "for holes": 0.29}}, "HSE06": {"clean": {"for electrons": 0.82, "for holes": 0.33}, "doped": {"for electrons": 0.65, "for holes": 0.5}}}, "at_a_lower_density_in_r2SCAN": {"dopant_density_in_1e14_per_cm2": 0.56, "segregation_energy_eV": {"from the interior of MoSi₂": -1.07}, "electron_barrier_shift_eV": -0.05, "neighbours_at_the_interface": "10 Si at 2.64 to 2.86 Å and 2 Mo at 3.39 to 3.44 Å"}, "over_all_sorts_of_site_in_r2SCAN": {"lowest_sort": {"at the interface": "in place of Si", "inside Si": "as an interstitial", "inside MoSi₂": "in place of Mo"}, "segregation_energy_eV": {"from the interior of Si": -3.5, "from the interior of MoSi₂": -2.42}, "electron_barrier_shift_eV": -0.26}, "sites": [{"relaxed_in": "r2SCAN", "place": "the interior of Si", "sort": "as an interstitial", "height_over_the_boundary_A": -13.9, "neighbours": "10 Si at 2.51 to 2.84 Å", "moment_muB": {"r2SCAN": 1.6}, "counts_as_the_interface": false, "energy_eV": {"r2SCAN": 2.12}, "raises_the_upper_ends_levels_against_the_lowers_by_eV": {"r2SCAN": 0.57}}, {"relaxed_in": "r2SCAN", "place": "the first atomic layer of MoSi₂", "sort": "in place of Si", "height_over_the_boundary_A": -0.1, "neighbours": "9 Si at 2.59 to 3.09 Å and 2 Mo at 2.92 to 3.40 Å", "replaces_atom": 191, "moved_off_that_site_A": 0.7, "counts_as_the_interface": true, "energy_eV": {"r2SCAN": -1.37, "HSE06": -1.39}, "electron_barrier_shift_eV": {"r2SCAN": -0.26, "HSE06": -0.3}}, {"relaxed_in": "r2SCAN", "place": "the second atomic layer of MoSi₂", "sort": "in place of Mo", "height_over_the_boundary_A": 1.7, "neighbours": "10 Si at 2.63 to 2.82 Å and 2 Mo at 3.42 to 3.49 Å", "replaces_atom": 164, "counts_as_the_interface": true, "energy_eV": {"r2SCAN": 0.02, "HSE06": 0.06}, "electron_barrier_shift_eV": {"r2SCAN": -0.05, "HSE06": -0.05}}, {"relaxed_in": "r2SCAN", "place": "the second atomic layer of MoSi₂", "sort": "in place of Mo", "height_over_the_boundary_A": 1.7, "neighbours": "10 Si at 2.61 to 2.86 Å and 2 Mo at 3.38 to 3.45 Å", "replaces_atom": 182, "counts_as_the_interface": true, "energy_eV": {"r2SCAN": 0.0, "HSE06": 0.0}, "electron_barrier_shift_eV": {"r2SCAN": -0.12, "HSE06": -0.17}}, {"relaxed_in": "r2SCAN", "place": "the second atomic layer of MoSi₂", "sort": "in place of Mo", "height_over_the_boundary_A": 1.7, "neighbours": "10 Si at 2.63 to 2.84 Å and 2 Mo at 3.40 Å", "replaces_atom": 155, "moved_off_that_site_A": 0.4, "largest_move_of_another_atom_A": 0.8, "counts_as_the_interface": true, "energy_eV": {"r2SCAN": 0.29}, "electron_barrier_shift_eV": {"r2SCAN": -0.01}}, {"relaxed_in": "r2SCAN", "place": "the second atomic layer of MoSi₂", "sort": "in place of Mo", "height_over_the_boundary_A": 1.8, "neighbours": "10 Si at 2.62 to 2.82 Å and 2 Mo at 3.27 to 3.47 Å", "replaces_atom": 146, "counts_as_the_interface": true, "energy_eV": {"r2SCAN": 0.1}, "electron_barrier_shift_eV": {"r2SCAN": -0.01}}, {"relaxed_in": "r2SCAN", "place": "the interior of MoSi₂", "sort": "in place of Mo", "height_over_the_boundary_A": 8.8, "neighbours": "10 Si at 2.61 to 2.70 Å and 4 Mo at 3.17 to 3.20 Å", "replaces_atom": 229, "counts_as_the_interface": false, "energy_eV": {"r2SCAN": 1.05, "HSE06": 1.28}}], "change_in_an_electrons_potential_energy": {"about": "In r²SCAN, with the dopant on that lowest site: the median over the other atoms in slices of 4 Å, against the deep atoms of Si.", "height_over_the_boundary_A": [-29, -26, -22, -18, -14, -10, -6, -2, 2, 5, 10, 14], "eV": [0.0, 0.0, 0.0, 0.0, 0.0, 0.0, -0.01, -0.02, 0.12, 0.07, 0.11, 0.14]}, "structures": {"about": "Cartesian positions in Å, both relaxed in r²SCAN. The doped one has the lowest site at the interface, and began from PET-MAD's relaxed structure. Atoms count from 1.", "cell": [[-7.6993, 0.0, 0.0], [-3.8496, -11.5489, 0.0], [0.0, 0.0, 58.7172]], "boundary_z": 36.64, "held_atoms": [1, 2, 9, 10, 17, 18, 25, 26, 33, 34, 41, 42, 49, 50, 51, 52, 53, 54, 55, 56, 57, 58, 59, 60, 198, 199, 200, 201, 202, 203, 210, 211, 212, 213, 214, 215, 222, 223, 224, 225, 226, 227, 234, 235, 236, 237, 238, 239, 246, 247, 248, 249, 250, 251], "clean": ["Si -3.856 -9.312 7.873", "Si -5.780 -1.961 9.158", "Si -5.780 -0.032 10.518", "Si -3.855 -3.843 11.878", "Si -3.855 -1.918 13.239", "Si -1.930 -5.771 14.599", "Si -1.930 -3.846 15.961", "Si -7.704 -7.695 17.320", "Si -3.856 -5.462 7.873", "Si -9.630 -9.660 9.159", "Si -9.630 -7.731 10.518", "Si -7.705 -11.543 11.878", "Si -7.705 -9.618 13.238", "Si -1.930 -1.921 14.600", "Si -5.779 -11.545 15.961", "Si -7.704 -3.846 17.322", "Si -7.705 -9.312 7.873", "Si -1.931 -1.961 9.158", "Si -1.931 -0.032 10.518", "Si -7.705 -3.843 11.878", "Si -7.705 -1.918 13.239", "Si -5.780 -5.771 14.599", "Si -5.780 -3.846 15.961", "Si -3.855 -7.696 17.321", "Si -7.705 -5.462 7.873", "Si -5.781 -9.660 9.159", "Si -5.780 -7.731 10.518", "Si -3.855 -11.543 11.878", "Si -3.855 -9.618 13.238", "Si -5.780 -1.921 14.600", "Si -9.629 -11.545 15.961", "Si -3.855 -3.846 17.322", "Si -7.705 -1.613 7.873", "Si -5.780 -5.810 9.159", "Si -5.780 -3.881 10.518", "Si -3.855 -7.693 11.878", "Si -3.855 -5.768 13.238", "Si -9.629 -9.621 14.599", "Si -9.630 -7.696 15.960", "Si -7.704 -11.544 17.322", "Si -3.856 -1.613 7.873", "Si -9.630 -5.810 9.159", "Si -1.930 -3.881 10.518", "Si -7.705 -7.693 11.878", "Si -7.705 -5.768 13.238", "Si -5.780 -9.621 14.599", "Si -5.780 -7.696 15.959", "Si -3.854 -11.544 17.322", "H -3.856 -7.839 7.670", "H -3.856 -9.879 6.500", "H -3.855 -6.029 6.500", "H -3.856 -3.989 7.670", "H -7.705 -7.839 7.670", "H -7.705 -9.879 6.500", "H -7.705 -3.989 7.671", "H -7.705 -6.029 6.500", "H -7.705 -0.140 7.669", "H -7.705 -2.180 6.500", "H -3.856 -0.140 7.670", "H -3.856 -2.179 6.500", "Si -7.704 -5.772 18.683", "Si -5.779 -9.619 20.045", "Si -5.778 -7.695 21.409", "Si -3.854 -11.541 22.764", "Si -3.854 -9.621 24.134", "Si -5.785 -1.925 25.479", "Si -5.780 -0.010 26.845", "Si -3.849 -3.821 28.200", "Si -7.704 -1.921 18.682", "Si -5.779 -5.772 20.044", "Si -5.779 -3.847 21.402", "Si -3.854 -7.694 22.774", "Si -3.852 -5.767 24.134", "Si -9.625 -9.623 25.494", "Si -9.617 -7.693 26.849", "Si -3.863 -0.011 28.216", "Si -3.855 -5.772 18.683", "Si -9.629 -9.618 20.045", "Si -9.629 -7.695 21.410", "Si -7.705 -11.545 22.766", "Si -7.702 -9.623 24.131", "Si -1.932 -1.921 25.478", "Si -1.936 -0.008 26.852", "Si -7.713 -3.837 28.231", "Si -3.854 -1.920 18.682", "Si -1.930 -5.773 20.044", "Si -1.930 -3.847 21.402", "Si -7.702 -7.695 22.771", "Si -7.700 -5.766 24.128", "Si -5.780 -9.624 25.497", "Si -5.778 -7.690 26.848", "Si -0.005 -0.020 28.202", "Si -7.704 -9.618 18.683", "Si -1.929 -1.920 20.044", "Si -5.780 -11.544 21.404", "Si -7.704 -3.845 22.762", "Si -7.707 -1.919 24.118", "Si -5.779 -5.762 25.495", "Si -5.787 -3.834 26.859", "Si -3.848 -7.688 28.197", "Si -3.854 -9.619 18.683", "Si -5.779 -1.920 20.044", "Si -9.629 -11.543 21.404", "Si -3.854 -3.849 22.763", "Si -3.858 -1.925 24.121", "Si -1.922 -5.766 25.491", "Si -1.924 -3.835 26.847", "Si -7.695 -7.692 28.221", "Si -3.836 -1.923 29.603", "Si -1.973 -5.756 30.933", "Si -1.922 -3.853 32.334", "Si -7.795 -7.653 33.459", "Si -7.775 -5.882 34.981", "Si -6.288 -8.710 36.560", "Si -7.705 -9.632 29.564", "Si -1.915 -1.905 30.991", "Si -5.693 -11.505 32.349", "Si -7.692 -3.898 33.704", "Si -7.542 -2.010 35.078", "Si -5.976 -6.318 36.410", "Si -7.694 -1.919 29.611", "Si -5.763 -5.743 30.910", "Si -5.752 -3.871 32.350", "Si -4.010 -7.735 33.654", "Si -3.949 -5.806 35.091", "Si -9.625 -8.876 36.279", "Si -3.852 -9.633 29.526", "Si -5.756 -1.939 30.973", "Si -9.564 -11.528 32.285", "Si -3.821 -3.825 33.734", "Si -3.722 -1.792 35.027", "Si -9.705 -6.485 36.242", "Si -3.859 -5.746 29.537", "Si -9.650 -9.627 30.901", "Si -9.777 -7.708 32.252", "Si -7.647 -11.451 33.667", "Si -7.757 -9.443 34.928", "Si -1.781 -1.751 36.389", "Si -7.719 -5.766 29.590", "Si -5.757 -9.648 30.892", "Si -5.836 -7.704 32.189", "Si -7.574 -0.044 33.706", "Si -3.810 -9.670 35.106", "Si -5.587 -1.819 36.459", "Si -7.582 -3.050 38.649", "Mo -10.034 -7.574 38.612", "Si -8.727 -5.231 38.451", "Si -1.766 -1.847 40.937", "Mo -4.283 -6.435 40.936", "Si -3.026 -4.115 40.914", "Si -3.675 -0.670 43.191", "Mo -6.232 -5.285 43.190", "Si -4.949 -2.950 43.187", "Si -3.536 -5.362 38.739", "Mo -6.191 -9.890 38.767", "Si -4.864 -7.569 38.569", "Si -5.599 -4.145 40.949", "Mo -8.162 -8.740 40.895", "Si -6.857 -6.423 40.871", "Si -7.522 -2.990 43.167", "Mo -10.075 -7.588 43.182", "Si -8.795 -5.267 43.167", "Si -3.630 -9.902 38.716", "Mo -2.417 -2.957 38.682", "Si -1.130 -0.745 38.779", "Si -5.584 -8.735 40.898", "Mo -4.311 -1.810 40.958", "Si -6.887 -11.038 40.931", "Si -7.519 -7.608 43.149", "Mo -6.235 -0.658 43.192", "Si -8.792 -9.876 43.158", "Si -7.470 -7.570 38.577", "Mo -6.272 -0.667 38.702", "Si -8.763 -9.938 38.477", "Si -9.408 -6.447 40.850", "Mo -4.311 -11.044 40.942", "Si -3.007 -8.715 40.914", "Si -3.665 -5.300 43.170", "Mo -6.231 -9.895 43.188", "Si -4.942 -7.570 43.176", "Si -3.705 -0.643 38.687", "Mo -6.192 -5.267 38.728", "Si -5.084 -2.856 38.810", "Si -9.449 -11.054 40.876", "Mo -8.165 -4.115 40.942", "Si -6.892 -1.793 40.904", "Si -3.665 -9.913 43.171", "Mo -2.387 -2.968 43.197", "Si -1.095 -0.643 43.184", "Si -4.937 -10.931 36.826", "Si -4.473 -4.067 36.985", "Si -9.444 -11.068 45.432", "Mo -8.157 -4.126 45.445", "Si -6.870 -1.796 45.433", "Si -3.668 -9.914 47.696", "Mo -2.382 -2.969 47.702", "Si -1.094 -0.642 47.696", "Si -5.594 -8.762 49.956", "Mo -4.307 -1.814 49.956", "Si -6.870 -11.035 49.956", "Si -7.518 -7.607 52.217", "Mo -6.231 -0.659 52.217", "Si -8.794 -9.880 52.217", "Si -1.745 -1.833 45.438", "Mo -4.306 -6.435 45.447", "Si -3.021 -4.109 45.437", "Si -3.670 -0.676 47.697", "Mo -6.232 -5.280 47.701", "Si -4.945 -2.953 47.697", "Si -9.443 -11.072 49.956", "Mo -8.156 -4.124 49.956", "Si -6.870 -1.796 49.956", "Si -3.668 -9.917 52.217", "Mo -2.382 -2.969 52.217", "Si -1.095 -0.641 52.217", "Si -9.442 -6.452 45.432", "Mo -4.308 -11.051 45.446", "Si -3.017 -8.724 45.429", "Si -3.669 -5.297 47.697", "Mo -6.232 -9.898 47.702", "Si -4.944 -7.572 47.696", "Si -5.594 -4.143 49.956", "Mo -8.156 -8.744 49.956", "Si -6.870 -6.415 49.956", "Si -7.518 -2.988 52.217", "Mo -10.081 -7.589 52.217", "Si -8.794 -5.261 52.217", "Si -5.596 -4.145 45.436", "Mo -8.155 -8.744 45.442", "Si -6.871 -6.419 45.432", "Si -7.519 -2.987 47.696", "Mo -10.081 -7.589 47.701", "Si -8.794 -5.263 47.695", "Si -1.744 -1.833 49.956", "Mo -4.307 -6.434 49.956", "Si -3.020 -4.106 49.956", "Si -3.668 -0.678 52.217", "Mo -6.231 -5.279 52.217", "Si -4.944 -2.951 52.217", "Si -5.593 -8.759 45.435", "Mo -4.308 -1.815 45.451", "Si -6.869 -11.033 45.438", "Si -7.519 -7.606 47.695", "Mo -6.232 -0.659 47.701", "Si -8.794 -9.881 47.695", "Si -9.443 -6.452 49.956", "Mo -4.307 -11.053 49.956", "Si -3.020 -8.725 49.956", "Si -3.668 -5.297 52.217", "Mo -6.231 -9.899 52.217", "Si -4.944 -7.570 52.217"], "doped": ["Si -3.856 -9.312 7.831", "Si -5.780 -1.961 9.116", "Si -5.770 -0.034 10.476", "Si -3.842 -3.856 11.837", "Si -3.834 -1.933 13.199", "Si -1.907 -5.793 14.560", "Si -1.898 -3.872 15.922", "Si -7.670 -7.728 17.282", "Si -3.856 -5.462 7.831", "Si -9.630 -9.660 9.116", "Si -9.620 -7.733 10.476", "Si -7.692 -11.555 11.837", "Si -7.684 -9.633 13.198", "Si -1.907 -1.944 14.561", "Si -5.748 -11.570 15.922", "Si -7.670 -3.879 17.285", "Si -7.705 -9.312 7.830", "Si -1.931 -1.961 9.116", "Si -1.921 -0.034 10.476", "Si -7.692 -3.856 11.837", "Si -7.684 -1.933 13.199", "Si -5.756 -5.793 14.560", "Si -5.748 -3.872 15.922", "Si -3.821 -7.729 17.282", "Si -7.705 -5.462 7.831", "Si -5.781 -9.660 9.116", "Si -5.770 -7.733 10.476", "Si -3.843 -11.555 11.837", "Si -3.834 -9.633 13.197", "Si -5.757 -1.944 14.561", "Si -9.598 -11.570 15.922", "Si -3.821 -3.879 17.285", "Si -7.705 -1.613 7.830", "Si -5.780 -5.810 9.116", "Si -5.770 -3.884 10.476", "Si -3.843 -7.705 11.837", "Si -3.834 -5.783 13.198", "Si -9.606 -9.643 14.559", "Si -9.598 -7.721 15.920", "Si -7.670 -11.577 17.284", "Si -3.856 -1.613 7.830", "Si -9.630 -5.810 9.116", "Si -1.920 -3.884 10.476", "Si -7.692 -7.705 11.837", "Si -7.684 -5.783 13.198", "Si -5.756 -9.643 14.559", "Si -5.748 -7.721 15.920", "Si -3.820 -11.577 17.284", "H -3.856 -7.839 7.628", "H -3.856 -9.879 6.458", "H -3.855 -6.029 6.458", "H -3.856 -3.989 7.628", "H -7.705 -7.839 7.627", "H -7.705 -9.879 6.458", "H -7.705 -3.989 7.628", "H -7.705 -6.029 6.458", "H -7.705 -0.140 7.627", "H -7.705 -2.180 6.457", "H -3.856 -0.140 7.628", "H -3.856 -2.179 6.457", "Si -7.662 -5.808 18.646", "Si -5.735 -9.661 20.007", "Si -5.726 -7.742 21.374", "Si -3.798 -11.594 22.729", "Si -3.790 -9.678 24.103", "Si -5.715 -1.986 25.440", "Si -5.704 -0.081 26.818", "Si -3.774 -3.893 28.172", "Si -7.662 -1.956 18.645", "Si -5.734 -5.817 20.008", "Si -5.725 -3.893 21.365", "Si -3.799 -7.750 22.740", "Si -3.791 -5.824 24.098", "Si -9.559 -9.690 25.466", "Si -9.546 -7.759 26.818", "Si -3.775 -0.104 28.179", "Si -3.812 -5.808 18.645", "Si -9.584 -9.660 20.008", "Si -9.576 -7.741 21.375", "Si -7.648 -11.596 22.729", "Si -7.639 -9.680 24.099", "Si -1.861 -1.985 25.438", "Si -1.854 -0.080 26.816", "Si -7.635 -3.902 28.181", "Si -3.812 -1.955 18.645", "Si -1.885 -5.817 20.008", "Si -1.877 -3.893 21.365", "Si -7.648 -7.749 22.738", "Si -7.639 -5.822 24.095", "Si -5.714 -9.688 25.466", "Si -5.706 -7.755 26.818", "Si 0.073 -0.092 28.179", "Si -7.662 -9.654 18.645", "Si -1.885 -1.963 20.007", "Si -5.726 -11.588 21.367", "Si -7.648 -3.901 22.724", "Si -7.640 -1.977 24.079", "Si -5.714 -5.825 25.461", "Si -5.709 -3.895 26.819", "Si -3.774 -7.760 28.170", "Si -3.812 -9.654 18.645", "Si -5.734 -1.963 20.007", "Si -9.576 -11.588 21.367", "Si -3.798 -3.902 22.728", "Si -3.791 -1.978 24.083", "Si -1.861 -5.831 25.458", "Si -1.855 -3.899 26.809", "Si -7.622 -7.765 28.190", "Si -3.763 -2.007 29.590", "Si -1.859 -5.818 30.890", "Si -1.817 -3.952 32.349", "Si -7.615 -7.740 33.478", "Si -7.584 -5.990 35.082", "Si -5.889 -9.152 36.276", "Si -7.610 -9.726 29.513", "Si -1.836 -2.005 30.982", "Si -5.661 -11.597 32.325", "Si -7.570 -4.024 33.726", "Si -7.517 -2.109 35.068", "Si -5.579 -6.778 36.163", "Si -7.628 -2.002 29.580", "Si -5.674 -5.820 30.873", "Si -5.667 -3.957 32.325", "Si -3.777 -7.817 33.485", "Si -3.739 -5.968 34.949", "Si -9.573 -8.963 36.261", "Si -3.766 -9.704 29.505", "Si -5.700 -2.026 30.946", "Si -9.554 -11.619 32.259", "Si -3.747 -3.910 33.723", "Si -3.678 -1.872 35.035", "Si -9.566 -6.566 36.254", "Si -3.765 -5.819 29.510", "Si -9.538 -9.727 30.853", "Si -9.550 -7.786 32.164", "Si -7.641 -11.558 33.618", "Si -7.701 -9.574 34.895", "Si -1.744 -1.831 36.416", "Si -7.622 -5.824 29.541", "Si -5.680 -9.735 30.865", "Si -5.693 -7.782 32.149", "Si -7.564 -0.124 33.708", "Si -3.790 -9.683 35.035", "Si -5.598 -1.795 36.457", "Si -7.637 -2.967 38.658", "Mo -10.012 -7.591 38.611", "Si -8.829 -5.157 38.556", "Si -1.793 -1.824 40.999", "Mo -4.320 -6.414 40.877", "Si -3.059 -4.100 40.913", "Si -3.691 -0.657 43.193", "Mo -6.245 -5.271 43.166", "Si -4.967 -2.941 43.166", "Si -3.521 -5.358 38.716", "Mo -6.146 -9.914 38.719", "Si -4.869 -7.640 38.443", "Si -5.643 -4.141 40.884", "Mo -8.168 -8.738 40.916", "Si -6.874 -6.395 40.844", "Si -7.534 -2.975 43.174", "Mo -10.101 -7.569 43.169", "Si -8.812 -5.253 43.168", "Si -3.595 -9.838 38.787", "Mo -2.427 -2.907 38.729", "Si -1.184 -0.742 38.887", "Si -5.593 -8.733 40.879", "Mo -4.340 -1.780 40.935", "Si -6.897 -11.025 40.928", "Si -7.531 -7.592 43.134", "Mo -6.248 -0.644 43.189", "Si -8.805 -9.868 43.183", "Si -7.448 -7.684 38.740", "Mo -6.292 -0.591 38.669", "Si -8.714 -9.914 38.421", "Si -9.427 -6.430 40.860", "Mo -4.316 -11.022 40.953", "Si -3.016 -8.690 40.937", "Si -3.686 -5.288 43.157", "Mo -6.245 -9.882 43.183", "Si -4.962 -7.555 43.171", "Si -3.714 -0.609 38.658", "Sc -6.231 -5.249 38.343", "Si -5.123 -2.799 38.755", "Si -9.452 -11.034 40.885", "Mo -8.189 -4.101 40.937", "Si -6.910 -1.766 40.897", "Si -3.679 -9.897 43.187", "Mo -2.404 -2.958 43.190", "Si -1.109 -0.623 43.203", "Si -4.516 -11.205 36.942", "Si -4.116 -3.881 36.978", "Si -9.455 -11.062 45.440", "Mo -8.169 -4.117 45.436", "Si -6.879 -1.788 45.436", "Si -3.675 -9.909 47.699", "Mo -2.387 -2.966 47.699", "Si -1.100 -0.637 47.700", "Si -5.594 -8.762 49.956", "Mo -4.307 -1.814 49.956", "Si -6.870 -11.035 49.956", "Si -7.518 -7.607 52.217", "Mo -6.231 -0.659 52.217", "Si -8.794 -9.880 52.217", "Si -1.757 -1.826 45.443", "Mo -4.319 -6.425 45.436", "Si -3.035 -4.103 45.441", "Si -3.676 -0.673 47.698", "Mo -6.238 -5.275 47.696", "Si -4.951 -2.948 47.698", "Si -9.443 -11.072 49.956", "Mo -8.156 -4.124 49.956", "Si -6.870 -1.796 49.956", "Si -3.668 -9.917 52.217", "Mo -2.382 -2.969 52.217", "Si -1.095 -0.641 52.217", "Si -9.454 -6.441 45.435", "Mo -4.317 -11.041 45.446", "Si -3.031 -8.712 45.433", "Si -3.676 -5.293 47.698", "Mo -6.238 -9.893 47.698", "Si -4.950 -7.565 47.696", "Si -5.594 -4.143 49.956", "Mo -8.156 -8.744 49.956", "Si -6.870 -6.415 49.956", "Si -7.518 -2.988 52.217", "Mo -10.081 -7.589 52.217", "Si -8.794 -5.260 52.217", "Si -5.607 -4.136 45.431", "Mo -8.168 -8.730 45.435", "Si -6.882 -6.408 45.426", "Si -7.525 -2.983 47.697", "Mo -10.087 -7.583 47.698", "Si -8.799 -5.257 47.697", "Si -1.744 -1.833 49.956", "Mo -4.307 -6.434 49.956", "Si -3.020 -4.106 49.956", "Si -3.668 -0.678 52.217", "Mo -6.231 -5.279 52.217", "Si -4.944 -2.951 52.217", "Si -5.606 -8.749 45.435", "Mo -4.319 -1.808 45.444", "Si -6.880 -11.023 45.439", "Si -7.525 -7.601 47.696", "Mo -6.237 -0.655 47.699", "Si -8.799 -9.874 47.696", "Si -9.443 -6.452 49.956", "Mo -4.307 -11.053 49.956", "Si -3.020 -8.725 49.956", "Si -3.668 -5.297 52.217", "Mo -6.231 -9.898 52.217", "Si -4.944 -7.570 52.217"]}, "notes_on_the_results": {"warnings": ["At the interface r²SCAN puts Sc 1.37 eV lower in place of Si, so the main values aren't those of its lowest site.", "In r²SCAN a site in the second atomic layer of MoSi₂ is only 0.10 eV over the interface's lowest and gives a shift of −0.01 eV, so the shift hangs on which is taken."]}, "run_times": ["r²SCAN relaxation in our DFT code, 18 runs (251 to 252 atoms): 273 to 680 s each on 16 vCPUs (AMD EPYC).", "search of the dopant's sites with the learned potential PET-MAD (251 atoms): 1,440 s on 16 vCPUs (AMD EPYC).", "r²SCAN single point in our DFT code, 12 runs (2 to 251 atoms): 3 to 205 s each on 16 vCPUs (AMD EPYC).", "r²SCAN single point in our DFT code, 11 runs (251 to 502 atoms): 242 to 591 s each on 32 vCPUs (AMD EPYC).", "run in our DFT code that needed a larger machine (252 atoms): 598 s on 16 vCPUs (AMD EPYC).", "r²SCAN relaxation in our DFT code, 4 runs (252 to 502 atoms): 485 to 1,042 s each on 32 vCPUs (AMD EPYC).", "run in our DFT code that needed a larger machine (252 atoms): 1,073 s on 60 vCPUs (Intel Xeon).", "r²SCAN single point in our DFT code (252 atoms): 623 s on 60 vCPUs (AMD EPYC).", "HSE06 single point in our DFT code, 10 runs (251 atoms): 139 to 582 s each on 32 vCPUs (AMD EPYC).", "HSE06 single point in our DFT code (2 atoms): 7 s on 16 vCPUs (AMD EPYC).", "HSE06 single point in our DFT code (3 atoms): 37 s on 16 vCPUs (AMD EPYC).", "r²SCAN band edges of a bulk crystal in our DFT code, 2 runs (2 atoms): 5 s each on 16 vCPUs (AMD EPYC).", "HSE06 band edges of a bulk crystal in our DFT code (2 atoms): 7 s on 16 vCPUs (AMD EPYC)."]}